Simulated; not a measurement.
{"formula": "LaPtSb", "space_group": "P6_3mc", "property": "Bader charges", "method": {"name": "r²SCAN+rVV10, with Bader's analysis of the density", "program": "our DFT code", "known_error": "In our tests on over 100 crystals, our DFT code's and VASP's mean charges of an element differed by 0.01 e in the median, and by about 0.3 e at most, in perchlorates, where our DFT code's match a calculation with all the electrons."}, "notes": ["A Bader charge is not an oxidation state: in a salt it's usually smaller, and in an alloy it also counts how the atoms share the space.", "Our own script averages the atoms' charges, and gives any maximum of the density on a bond between two like atoms of a non-metal or metalloid to those atoms.", "Electrons between the atoms, as in an electride, count as an atom's unless the density has a maximum there.", "The values leave out spin–orbit coupling."], "values": {"mean_charges_e": {"La": 1.65, "Pt": -1.27, "Sb": -0.38}, "mean_basin_volumes_Å3": {"La": 21.8, "Pt": 26.8, "Sb": 26.7}}, "structure": {"cell": {"a": 4.566, "c": 8.343}, "sites": [["La", "2a", 0, 0, 0], ["Pt", "2b", "1/3", "2/3", 0.2237], ["Sb", "2b", "1/3", "2/3", 0.7582]], "relaxed_in": "r²SCAN+rVV10", "starting_structure": "a calculated one from the Alexandria database"}, "ground_state": {"method": "r²SCAN+rVV10", "program": "our DFT code", "energy_above_hull_meV_per_atom": 0, "magnetic_order": "none"}, "run_times": {"this_property": ["Our DFT code, r²SCAN+rVV10 single point with Bader charges (6 atoms, 726 k-points): 25 s on 4 vCPUs (AMD EPYC)."]}}